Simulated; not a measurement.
{"formula": "In2S3", "space_group": "I4_1md", "property": "Raman spectrum", "method": {"name": "harmonic modes at Γ, from force constants by displacements in r²SCAN+rVV10, and Born charges and Raman tensors by perturbation theory in r²SCAN, with Placzek's formula for a powder's areas at 532 nm and 300 K, off resonance", "program": "The DFT code, with our own scripts for the modes, their symmetries and their areas", "known_error": "In our tests on 40 insulators, half of 110 measured Raman lines were met within 1.4%, and nine in ten within 7%; the line of largest area was the one that is measured strongest in 8 of 10 crystals (whose spectra we took from memory), and no efficiency was set against a measured one."}, "notes": ["Strongest means of largest area. Widths aren't calculated, and a narrow line may stand taller.", "Only a few kinds of bond are examined in naming a mode's motion, so it may also stretch others.", "Stability away from Γ wasn't calculated.", "The remaining notes are on the crystal's structure and ground state.", "The gap in r²SCAN+rVV10 is typically 20 to 30% too narrow, by our tests."], "caution": "Some of these results are doubtful; see the notes after them.", "structure": {"cell": {"a": 7.224, "c": 11.431}, "sites": [["In", "8b", 0, 0.2365, 0], ["S", "4a", 0, 0, 0.621], ["S", "8b", 0, 0.2473, 0.216]], "relaxed_in": "r²SCAN+rVV10", "starting_structure": "a calculated one from the Alexandria database"}, "values": {"lines_allowed_by_symmetry": 18, "strongest_line_cm-1": 276, "strongest_line_percent_of_area": 43, "strongest_line_efficiency_1e-9_per_cm_per_sr": 690, "total_efficiency_1e-9_per_cm_per_sr": 1600, "lines": [{"frequency_cm-1": 33, "symmetry": "B2", "area_percent_of_strongest": null, "kinetic_energy_and_motion": "In 83%, S 17%"}, {"frequency_cm-1": 42, "symmetry": "E", "area_percent_of_strongest": null, "kinetic_energy_and_motion": "In 80%, S 20%"}, {"frequency_cm-1": 65, "symmetry": "E", "area_percent_of_strongest": 15, "kinetic_energy_and_motion": "S 71%, In 29%"}, {"frequency_cm-1": 87, "symmetry": "B1", "area_percent_of_strongest": 2, "kinetic_energy_and_motion": "In 69%, S 31%"}, {"frequency_cm-1": 94, "symmetry": "E", "area_percent_of_strongest": 4, "kinetic_energy_and_motion": "S 51%, In 49%"}, {"frequency_cm-1": 123, "symmetry": "A1", "area_percent_of_strongest": 8, "kinetic_energy_and_motion": "In 78%, S 22%"}, {"frequency_cm-1": 167, "symmetry": "B1", "area_percent_of_strongest": "<1", "kinetic_energy_and_motion": "In 84%, S 16%"}, {"frequency_cm-1": 227, "symmetry": "B2", "area_percent_of_strongest": "<1", "kinetic_energy_and_motion": "S 83%, In 17%; stretches In–S"}, {"frequency_cm-1": 242, "symmetry": "E", "area_percent_of_strongest": 1, "kinetic_energy_and_motion": "S 78%, In 22%; stretches In–S"}, {"frequency_cm-1": 276, "symmetry": "A1", "area_percent_of_strongest": 100, "kinetic_energy_and_motion": "S 96%"}, {"frequency_cm-1": 277, "symmetry": "E", "area_percent_of_strongest": 46, "kinetic_energy_and_motion": "S 74%, In 26%; stretches In–S"}, {"frequency_cm-1": 294, "symmetry": "B1", "area_percent_of_strongest": 2, "kinetic_energy_and_motion": "S 78%, In 22%; stretches In–S"}, {"frequency_cm-1": 300, "symmetry": "A1", "area_percent_of_strongest": 21, "kinetic_energy_and_motion": "S 87%; stretches In–S"}, {"frequency_cm-1": 304, "symmetry": "B1", "area_percent_of_strongest": 4, "kinetic_energy_and_motion": "S 88%; stretches In–S"}, {"frequency_cm-1": 305, "symmetry": "E", "area_percent_of_strongest": 11, "kinetic_energy_and_motion": "S 92%; stretches In–S"}, {"frequency_cm-1": 329, "symmetry": "A1", "area_percent_of_strongest": 8, "kinetic_energy_and_motion": "S 65%, In 35%; stretches In–S"}, {"frequency_cm-1": 347, "symmetry": "E", "area_percent_of_strongest": 3, "kinetic_energy_and_motion": "S 84%, In 16%; stretches In–S"}, {"frequency_cm-1": 359, "symmetry": "B1", "area_percent_of_strongest": 7, "kinetic_energy_and_motion": "S 87%; stretches In–S"}], "optical_modes_by_where_symmetry_allows_them": {"Raman": "5B1 + 2B2", "Raman and infrared": "4A1 + 7E", "neither Raman nor infrared": "2A2"}, "mean_electronic_permittivity": 4.44}, "measured": ["Measured on In2S3 (β, I41/amd): electronic permittivity 6.5 (300 K, n-type).", "Measured on In2S3 (I41/amd): electronic permittivity 6.5."], "ground_state": {"method": "r²SCAN+rVV10", "program": "dft", "energy_above_hull_meV_per_atom": 108, "magnetic_order": "none"}, "notes_on_the_results": {"notes": ["Its lines under 50 cm⁻¹ aren't counted among the strongest, in the shares or in the efficiencies. They lie close to the laser's own line, and their areas go nearly as the inverse square of an unsure frequency. As calculated, and in percent of the strongest line above 50 cm⁻¹, those areas are 12 at 33 and under 1 at 42 cm⁻¹.", "A spectrum might not resolve the strongest and the line at 276.9 cm⁻¹. As one line, they would have an efficiency of 1014 × 10⁻⁹ per cm and steradian, but only vibrations that symmetry makes equal count as one line here.", "In the vibration at 276 cm⁻¹, with the largest move of an atom taken as 0.1 Å, the first-order changes of length include +0.01 to +0.10 Å for In–S (2.41 to 2.53 Å long, and changing most at 2.47).", "For the three strongest lines above 50 cm⁻¹, the sites with at least 15% of the kinetic energy are: S2 (62%) and S1 (34%) in the A1 line at 276 cm⁻¹; S2 (73%) and In (26%) in the E line at 277 cm⁻¹; S2 (77%) in the A1 line at 300 cm⁻¹. An element's sites are numbered in the structure's order.", "With a least direct gap of only 2.25 eV in r²SCAN+rVV10, the Raman strengths are rough, and in our test a gap of 1.2 eV gave ZnO the wrong strongest line. They grow fast as a gap narrows, so any error in the gap shows in them, and a laser of 2.33 eV that is near the real gap, or above it, gives other strengths, by resonance.", "Polar modes are given at their transverse frequencies, with only the Raman area that is scattered within about 15 cm⁻¹ of those. Their longitudinal and oblique waves scatter at other frequencies, up to 365 cm⁻¹, and are left out of the lines, the total and the shares.", "The remaining notes are on the crystal's structure and ground state.", "The crystal lies 108 meV per atom above another structure of this formula, a measured one (COD 4000813) in space group I4_1/amd."]}, "run_times": {"this_property": ["r²SCAN+rVV10 finite-difference Γ-point phonons with their ground state (10 atoms, 75 k-points): 1.7 min on 16 vCPUs (Intel Xeon).", "r²SCAN DFPT permittivity and Born charges with their ground state (10 atoms, 75 k-points, further k-points of its own for the field's response): 14 s on 16 vCPUs (Intel Xeon).", "r²SCAN DFPT Raman tensors and χ⁽²⁾ with their ground state (10 atoms, 4×4×4 k-mesh, further k-points of its own for the field's response): 3.5 min on 16 vCPUs (Intel Xeon).", "Together these used 86 vCPU-minutes."]}}